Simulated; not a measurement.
{"formula": "MgZr4SnC2", "space_group": "P-6m2", "property": "orbital make-up of the electronic states", "method": {"name": "r²SCAN, with Löwdin's projections of the states", "program": "our DFT code", "known_error": "In our tests on 61 crystals, our DFT code and VASP agreed within 0.05 eV on a centre and 1 point on a share nine times in ten, but another choice of orbitals often changes a share by 10 to 60% of itself, and typically moves a centre by 0.1 eV, or by 0.3 for an early metal's d and 0.7 for a metal's p."}, "notes": ["Our DFT code projects the states on free atoms' orbitals, made orthogonal by Löwdin's method, and our own script averages over energy, so counts and shares are approximate.", "A shell's centre is the mean energy of the middle 80% of its filled states, over all its element's atoms, and its marks are the means around their 10% and 90% points. Its count includes its share of the bonds, so a formally empty shell has one too.", "Energies are from the Fermi level, and states are counted down to −17 eV. A shell may have gaps between its marks, so its centre is a mean and needn't be a level. Weight in a distant band can pull a mark far out, and the centre too.", "Densities of states are of both spins, and are converged to about 5%, except beside narrow peaks and in dips. Those at the Fermi level are averaged over about 0.1 eV, so beside a steep edge they take in its tail.", "The rest of the states lies in shells that aren't named, such as most elements' outer s, or in no orbital, as between the atoms. Most metals' empty p shells aren't projected on, so their neighbours' counts and shares take in part of that weight.", "These states are calculated without spin–orbit coupling, which would split Sn 5p."], "structure": {"cell": {"a": 3.358, "c": 15.267}, "sites": [["Mg", "1a", 0, 0, 0], ["Zr", "2g", 0, 0, 0.3405], ["Zr", "2h", "1/3", "2/3", 0.1777], ["Sn", "1d", "1/3", "2/3", 0.5], ["C", "2i", "2/3", "1/3", 0.2585]], "relaxed_in": "r²SCAN", "starting_structure": "a calculated one from the Open Quantum Materials Database"}, "values": {"filled_shells": {"Zr 4d": {"electrons_per_atom": 3.0, "centre_eV": -2.35, "lower_mark_eV": null, "upper_mark_eV": -0.3}, "Sn 5s": {"electrons_per_atom": 1.4, "centre_eV": -7.57, "lower_mark_eV": -9.8, "upper_mark_eV": -3.6}, "Sn 5p": {"electrons_per_atom": 2.8, "centre_eV": -2.94, "lower_mark_eV": null, "upper_mark_eV": -1.3}, "C 2p": {"electrons_per_atom": 3.3, "centre_eV": -3.29, "lower_mark_eV": -4.5, "upper_mark_eV": -2.3}}, "states_at_the_fermi_level_per_eV_per_atom": 0.44, "mean_states_per_eV_per_atom_in_ranges_from_the_fermi_level": {"−1.5 to 0 eV": 0.54, "−0.3 to 0 eV": 0.6, "0 to 0.3 eV": 0.35, "0 to 1.5 eV": 0.46}, "shares_at_the_fermi_level_percent": {"Zr 4d": 71, "C 2p": 4, "Sn 5p": 4, "the rest": 21}, "states_at_the_fermi_level_per_eV_per_atom_of_its_element": {"Zr 4d": 0.62, "Sn 5s": 0.015, "Sn 5p": 0.14, "C 2p": 0.075}}, "ground_state": {"method": "r²SCAN", "program": "our DFT code", "energy_above_hull_meV_per_atom": 45, "magnetic_order": "none"}, "notes_on_the_results": {"notes": ["Part of Zr 4d lies far down, among the s bands, which pull its lower mark down to −6.9 eV, so that isn't given as a value.", "Part of Sn 5p lies far down, among the s bands, which pull its lower mark down to −6.8 eV, so that isn't given as a value.", "Within 1.5 eV of the Fermi level the density of states, per eV and atom and averaged over about 0.1 eV, is highest (0.70) at −0.35 eV. It stays above half of that from −1.58 to +0.08 eV, which reaches beyond those 1.5 eV. Within 1.5 eV of the Fermi level it is lowest (0.34) at +0.10 eV."]}, "run_times": {"this_property": ["Our DFT code, r²SCAN single point with density of states (8 atoms, 432 k-points, 2,645-point k-mesh for the density of states): 17 s on 16 vCPUs (AMD EPYC)."]}}